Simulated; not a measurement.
{"series": "on amorphous InGaZnO₄ with 6.9 OH per nm²: first MF₆ binds at O–H and loses F as HF; and in this step H₂O replaces the grafted group's F with OH, releasing HF", "what_changes": "the central atom M", "about": "These values are gathered from the members' own records, and the series may have further members that aren't given here. A pair of members is compared in the methods that have both. The methods disagree on it if two put it in opposite orders, each by more than any stated margin, and it's otherwise too close to tell if one is within that margin. Signs are counted likewise. A percentage is null where the mean size is within the margin. Agreement between methods doesn't show that they're right.", "quantities": [{"quantity": "the barrier from the lowest earlier minimum on the surface to the saddle, in eV", "methods_and_checks": ["Plane-wave PAW DFT on slabs in the DFT code, with no zero-point terms. A learned potential proposed the structures, r²SCAN+rVV10 converged them, and any other method is a single point on those. This sort of step missed our check against measurements. Against 4 measured apparent activation energies, of silanes with silica's OH and of water with Al–CH₃, with zero-point terms added, r²SCAN+rVV10 was off by 0.27 eV on average (31% of their mean size), and too low in 2. On the same structures the error was 0.26 eV (30%) in HSE06-D3(BJ), 0.28 eV (33%) in rev-vdW-DF2, 0.48 eV (56%) in RPBE. Of 5 differences over 0.3 eV between those cases, r²SCAN+rVV10 had the right sign in 3, and was off by 0.45 eV (55%) on average. One reference was measured in supercritical CO₂, and one is our slope through two measured rates. No barrier of a metal precursor, or on a nitride, was checked. As a rough test of energies, one molecule's ligand exchanges in r²SCAN+rVV10 released this share of a whole cycle's measured heat, which includes the film's condensation: 72% for Al₂O₃. RPBE has no dispersion term, so can put a state that dispersion binds, as it does a large adsorbed molecule, far too high. The methods' agreement is therefore also counted without it."], "members": [{"member": "Mo", "note": "Its own record lists a doubt. It lies at whichever site of one amorphous patch its own search chose, so a difference from another member can be that of their sites. Its saddle is very loose, or another motion's.", "r²SCAN+rVV10": 0.76, "HSE06-D3(BJ)": 0.46, "rev-vdW-DF2": 0.52, "RPBE": 0.05}, {"member": "W", "note": "It lies at whichever site of one amorphous patch its own search chose, so a difference from another member can be that of their sites.", "r²SCAN+rVV10": 1.13, "HSE06-D3(BJ)": 1.1, "rev-vdW-DF2": 1.03, "RPBE": 0.71, "ωB97M-V": 1.2}], "agreement": {"margin": 0.03, "all methods but RPBE": {"on_each_member's_sign": {"agree": 2, "disagree": 0}, "on_each_pair's_order": {"agree": 1, "disagree": 0}}, "all methods": {"on_each_member's_sign": {"agree": 2, "disagree": 0}, "on_each_pair's_order": {"agree": 1, "disagree": 0}}, "HSE06-D3(BJ) against r²SCAN+rVV10": {"on_each_member's_sign": {"agree": 2, "disagree": 0}, "on_each_pair's_order": {"agree": 1, "disagree": 0}, "mean_difference": -0.165, "mean_absolute_difference_as_percent_of_the_mean_size": 17.5, "mean_absolute_difference_in_changes_between_members_as_percent_of_their_mean_size": 73.0}, "rev-vdW-DF2 against r²SCAN+rVV10": {"on_each_member's_sign": {"agree": 2, "disagree": 0}, "on_each_pair's_order": {"agree": 1, "disagree": 0}, "mean_difference": -0.17, "mean_absolute_difference_as_percent_of_the_mean_size": 18.0, "mean_absolute_difference_in_changes_between_members_as_percent_of_their_mean_size": 37.8}, "RPBE against r²SCAN+rVV10": {"on_each_member's_sign": {"agree": 2, "disagree": 0}, "on_each_pair's_order": {"agree": 1, "disagree": 0}, "mean_difference": -0.565, "mean_absolute_difference_as_percent_of_the_mean_size": 59.8, "mean_absolute_difference_in_changes_between_members_as_percent_of_their_mean_size": 78.4}}}, {"quantity": "the largest rise on the whole way from the reactants to the products, any desorption included, in eV", "methods_and_checks": ["Plane-wave PAW DFT on slabs in the DFT code, with no zero-point terms. A learned potential proposed the structures, r²SCAN+rVV10 converged them, and any other method is a single point on those. This sort of step missed our check against measurements. Against 4 measured apparent activation energies, of silanes with silica's OH and of water with Al–CH₃, with zero-point terms added, r²SCAN+rVV10 was off by 0.27 eV on average (31% of their mean size), and too low in 2. On the same structures the error was 0.26 eV (30%) in HSE06-D3(BJ), 0.28 eV (33%) in rev-vdW-DF2, 0.48 eV (56%) in RPBE. Of 5 differences over 0.3 eV between those cases, r²SCAN+rVV10 had the right sign in 3, and was off by 0.45 eV (55%) on average. One reference was measured in supercritical CO₂, and one is our slope through two measured rates. No barrier of a metal precursor, or on a nitride, was checked. As a rough test of energies, one molecule's ligand exchanges in r²SCAN+rVV10 released this share of a whole cycle's measured heat, which includes the film's condensation: 72% for Al₂O₃. RPBE has no dispersion term, so can put a state that dispersion binds, as it does a large adsorbed molecule, far too high. The methods' agreement is therefore also counted without it."], "members": [{"member": "Mo", "note": "Its own record lists a doubt. It lies at whichever site of one amorphous patch its own search chose, so a difference from another member can be that of their sites.", "r²SCAN+rVV10": 1.25, "HSE06-D3(BJ)": 0.79, "rev-vdW-DF2": 0.94, "RPBE": 0.68}, {"member": "W", "note": "It lies at whichever site of one amorphous patch its own search chose, so a difference from another member can be that of their sites.", "r²SCAN+rVV10": 1.13, "HSE06-D3(BJ)": 1.1, "rev-vdW-DF2": 1.03, "RPBE": 0.71, "ωB97M-V": 1.2}], "agreement": {"margin": 0.03, "all methods but RPBE": {"on_each_member's_sign": {"agree": 2, "disagree": 0}, "on_each_pair's_order": {"agree": 0, "disagree": 1}}, "all methods": {"on_each_member's_sign": {"agree": 2, "disagree": 0}, "on_each_pair's_order": {"agree": 0, "disagree": 1}}, "HSE06-D3(BJ) against r²SCAN+rVV10": {"on_each_member's_sign": {"agree": 2, "disagree": 0}, "on_each_pair's_order": {"agree": 0, "disagree": 1}, "mean_difference": -0.245, "mean_absolute_difference_as_percent_of_the_mean_size": 20.6, "mean_absolute_difference_in_changes_between_members_as_percent_of_their_mean_size": 358.3}, "rev-vdW-DF2 against r²SCAN+rVV10": {"on_each_member's_sign": {"agree": 2, "disagree": 0}, "on_each_pair's_order": {"agree": 0, "disagree": 1}, "mean_difference": -0.205, "mean_absolute_difference_as_percent_of_the_mean_size": 17.2, "mean_absolute_difference_in_changes_between_members_as_percent_of_their_mean_size": 175.0}, "RPBE against r²SCAN+rVV10": {"on_each_member's_sign": {"agree": 2, "disagree": 0}, "on_each_pair's_order": {"agree": 0, "disagree": 0, "too_close_to_tell": 1}, "mean_difference": -0.495, "mean_absolute_difference_as_percent_of_the_mean_size": 41.6, "mean_absolute_difference_in_changes_between_members_as_percent_of_their_mean_size": 125.0}}}, {"quantity": "the saddle's energy from the gas, in eV", "methods_and_checks": ["Plane-wave PAW DFT on slabs in the DFT code, with no zero-point terms. A learned potential proposed the structures, r²SCAN+rVV10 converged them, and any other method is a single point on those. This sort of step missed our check against measurements. Against 4 measured apparent activation energies, of silanes with silica's OH and of water with Al–CH₃, with zero-point terms added, r²SCAN+rVV10 was off by 0.27 eV on average (31% of their mean size), and too low in 2. On the same structures the error was 0.26 eV (30%) in HSE06-D3(BJ), 0.28 eV (33%) in rev-vdW-DF2, 0.48 eV (56%) in RPBE. Of 5 differences over 0.3 eV between those cases, r²SCAN+rVV10 had the right sign in 3, and was off by 0.45 eV (55%) on average. One reference was measured in supercritical CO₂, and one is our slope through two measured rates. No barrier of a metal precursor, or on a nitride, was checked. As a rough test of energies, one molecule's ligand exchanges in r²SCAN+rVV10 released this share of a whole cycle's measured heat, which includes the film's condensation: 72% for Al₂O₃. RPBE has no dispersion term, so can put a state that dispersion binds, as it does a large adsorbed molecule, far too high. The methods' agreement is therefore also counted without it."], "members": [{"member": "Mo", "note": "Its own record lists a doubt. It lies at whichever site of one amorphous patch its own search chose, so a difference from another member can be that of their sites. Its saddle is very loose, or another motion's.", "r²SCAN+rVV10": -0.28, "HSE06-D3(BJ)": -0.39, "rev-vdW-DF2": -0.34, "RPBE": -0.28}, {"member": "W", "note": "It lies at whichever site of one amorphous patch its own search chose, so a difference from another member can be that of their sites.", "r²SCAN+rVV10": 0.13, "HSE06-D3(BJ)": 0.28, "rev-vdW-DF2": 0.2, "RPBE": 0.59, "ωB97M-V": 0.27}], "agreement": {"margin": 0.03, "all methods but RPBE": {"on_each_member's_sign": {"agree": 2, "disagree": 0}, "on_each_pair's_order": {"agree": 1, "disagree": 0}}, "all methods": {"on_each_member's_sign": {"agree": 2, "disagree": 0}, "on_each_pair's_order": {"agree": 1, "disagree": 0}}, "HSE06-D3(BJ) against r²SCAN+rVV10": {"on_each_member's_sign": {"agree": 2, "disagree": 0}, "on_each_pair's_order": {"agree": 1, "disagree": 0}, "mean_difference": 0.02, "mean_absolute_difference_as_percent_of_the_mean_size": 63.4, "mean_absolute_difference_in_changes_between_members_as_percent_of_their_mean_size": 63.4}, "rev-vdW-DF2 against r²SCAN+rVV10": {"on_each_member's_sign": {"agree": 2, "disagree": 0}, "on_each_pair's_order": {"agree": 1, "disagree": 0}, "mean_difference": 0.005, "mean_absolute_difference_as_percent_of_the_mean_size": 31.7, "mean_absolute_difference_in_changes_between_members_as_percent_of_their_mean_size": 31.7}, "RPBE against r²SCAN+rVV10": {"on_each_member's_sign": {"agree": 2, "disagree": 0}, "on_each_pair's_order": {"agree": 1, "disagree": 0}, "mean_difference": 0.23, "mean_absolute_difference_as_percent_of_the_mean_size": 112.2, "mean_absolute_difference_in_changes_between_members_as_percent_of_their_mean_size": 112.2}}}, {"quantity": "the adsorption energy, in eV", "methods_and_checks": ["Plane-wave PAW DFT on slabs in the DFT code, with no zero-point terms. A learned potential proposed the structures, r²SCAN+rVV10 converged them, and any other method is a single point on those. This sort of step missed our check against measurements. Against 4 measured apparent activation energies, of silanes with silica's OH and of water with Al–CH₃, with zero-point terms added, r²SCAN+rVV10 was off by 0.27 eV on average (31% of their mean size), and too low in 2. On the same structures the error was 0.26 eV (30%) in HSE06-D3(BJ), 0.28 eV (33%) in rev-vdW-DF2, 0.48 eV (56%) in RPBE. Of 5 differences over 0.3 eV between those cases, r²SCAN+rVV10 had the right sign in 3, and was off by 0.45 eV (55%) on average. One reference was measured in supercritical CO₂, and one is our slope through two measured rates. No barrier of a metal precursor, or on a nitride, was checked. As a rough test of energies, one molecule's ligand exchanges in r²SCAN+rVV10 released this share of a whole cycle's measured heat, which includes the film's condensation: 72% for Al₂O₃. RPBE has no dispersion term, so can put a state that dispersion binds, as it does a large adsorbed molecule, far too high. The methods' agreement is therefore also counted without it."], "members": [{"member": "Mo", "note": "Its own record lists a doubt. It lies at whichever site of one amorphous patch its own search chose, so a difference from another member can be that of their sites.", "r²SCAN+rVV10": -1.03, "HSE06-D3(BJ)": -0.86, "rev-vdW-DF2": -0.86, "RPBE": -0.16}, {"member": "W", "note": "It lies at whichever site of one amorphous patch its own search chose, so a difference from another member can be that of their sites.", "r²SCAN+rVV10": -1.0, "HSE06-D3(BJ)": -0.82, "rev-vdW-DF2": -0.83, "RPBE": -0.12, "ωB97M-V": -0.93}], "agreement": {"margin": 0.03, "all methods but RPBE": {"on_each_member's_sign": {"agree": 2, "disagree": 0}, "on_each_pair's_order": {"agree": 0, "disagree": 0, "too_close_to_tell": 1}}, "all methods": {"on_each_member's_sign": {"agree": 2, "disagree": 0}, "on_each_pair's_order": {"agree": 0, "disagree": 0, "too_close_to_tell": 1}}, "HSE06-D3(BJ) against r²SCAN+rVV10": {"on_each_member's_sign": {"agree": 2, "disagree": 0}, "on_each_pair's_order": {"agree": 0, "disagree": 0, "too_close_to_tell": 1}, "mean_difference": 0.175, "mean_absolute_difference_as_percent_of_the_mean_size": 17.2, "mean_absolute_difference_in_changes_between_members_as_percent_of_their_mean_size": 33.3}, "rev-vdW-DF2 against r²SCAN+rVV10": {"on_each_member's_sign": {"agree": 2, "disagree": 0}, "on_each_pair's_order": {"agree": 0, "disagree": 0, "too_close_to_tell": 1}, "mean_difference": 0.17, "mean_absolute_difference_as_percent_of_the_mean_size": 16.7, "mean_absolute_difference_in_changes_between_members_as_percent_of_their_mean_size": 0.0}, "RPBE against r²SCAN+rVV10": {"on_each_member's_sign": {"agree": 2, "disagree": 0}, "on_each_pair's_order": {"agree": 0, "disagree": 0, "too_close_to_tell": 1}, "mean_difference": 0.875, "mean_absolute_difference_as_percent_of_the_mean_size": 86.2, "mean_absolute_difference_in_changes_between_members_as_percent_of_their_mean_size": 33.3}}}, {"quantity": "the reaction energy, in eV", "methods_and_checks": ["Plane-wave PAW DFT on slabs in the DFT code, with no zero-point terms. A learned potential proposed the structures, r²SCAN+rVV10 converged them, and any other method is a single point on those. This sort of step missed our check against measurements. Against 4 measured apparent activation energies, of silanes with silica's OH and of water with Al–CH₃, with zero-point terms added, r²SCAN+rVV10 was off by 0.27 eV on average (31% of their mean size), and too low in 2. On the same structures the error was 0.26 eV (30%) in HSE06-D3(BJ), 0.28 eV (33%) in rev-vdW-DF2, 0.48 eV (56%) in RPBE. Of 5 differences over 0.3 eV between those cases, r²SCAN+rVV10 had the right sign in 3, and was off by 0.45 eV (55%) on average. One reference was measured in supercritical CO₂, and one is our slope through two measured rates. No barrier of a metal precursor, or on a nitride, was checked. As a rough test of energies, one molecule's ligand exchanges in r²SCAN+rVV10 released this share of a whole cycle's measured heat, which includes the film's condensation: 72% for Al₂O₃. RPBE has no dispersion term, so can put a state that dispersion binds, as it does a large adsorbed molecule, far too high. The methods' agreement is therefore also counted without it."], "members": [{"member": "Mo", "note": "Its own record lists a doubt. In RPBE another of its products lies lower. It lies at whichever site of one amorphous patch its own search chose, so a difference from another member can be that of their sites.", "r²SCAN+rVV10": -0.02, "HSE06-D3(BJ)": -0.1, "rev-vdW-DF2": -0.07, "RPBE": 0.01}, {"member": "W", "note": "It lies at whichever site of one amorphous patch its own search chose, so a difference from another member can be that of their sites.", "r²SCAN+rVV10": 0.01, "HSE06-D3(BJ)": -0.05, "rev-vdW-DF2": -0.01, "RPBE": 0.1, "ωB97M-V": -0.03}], "agreement": {"margin": 0.03, "all methods but RPBE": {"on_each_member's_sign": {"agree": 0, "disagree": 0, "too_close_to_tell": 2}, "on_each_pair's_order": {"agree": 0, "disagree": 0, "too_close_to_tell": 1}}, "all methods": {"on_each_member's_sign": {"agree": 0, "disagree": 1, "too_close_to_tell": 1}, "on_each_pair's_order": {"agree": 0, "disagree": 0, "too_close_to_tell": 1}}, "HSE06-D3(BJ) against r²SCAN+rVV10": {"on_each_member's_sign": {"agree": 0, "disagree": 0, "too_close_to_tell": 2}, "on_each_pair's_order": {"agree": 0, "disagree": 0, "too_close_to_tell": 1}, "mean_difference": -0.07, "mean_absolute_difference_as_percent_of_the_mean_size": null, "mean_absolute_difference_in_changes_between_members_as_percent_of_their_mean_size": null}, "rev-vdW-DF2 against r²SCAN+rVV10": {"on_each_member's_sign": {"agree": 0, "disagree": 0, "too_close_to_tell": 2}, "on_each_pair's_order": {"agree": 0, "disagree": 0, "too_close_to_tell": 1}, "mean_difference": -0.035, "mean_absolute_difference_as_percent_of_the_mean_size": null, "mean_absolute_difference_in_changes_between_members_as_percent_of_their_mean_size": null}, "RPBE against r²SCAN+rVV10": {"on_each_member's_sign": {"agree": 0, "disagree": 0, "too_close_to_tell": 2}, "on_each_pair's_order": {"agree": 0, "disagree": 0, "too_close_to_tell": 1}, "mean_difference": 0.06, "mean_absolute_difference_as_percent_of_the_mean_size": null, "mean_absolute_difference_in_changes_between_members_as_percent_of_their_mean_size": null}}}]}